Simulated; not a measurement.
{"formula": "Hf2Pd2InSb", "space_group": "I-42d", "property": "large polarons", "method": {"name": "r²SCAN, by Fröhlich's model and Feynman's solution of it, from the band masses, the Born charges and the vibrations at Γ", "program": "dft", "known_error": "In our tests on six simple semiconductors and halides, the electrons' coupling lay within 20% of the value that follows from measurements in five (listed by Devreese, arXiv:cond-mat/0004497) and was half of it in CuCl (whose measured phonon we took from memory), and holes, edges of d or f bands and compounds of Pb, Bi or Po weren't tested."}, "notes": ["Spin–orbit coupling is left out. Where an edge is made of the levels of Hf or In or Sb, other than s levels, it can change that carrier's mass severalfold, and the other values change with the mass.", "Masses are in electron masses, at the polar phonons' energy from each band edge, and α is the Fröhlich coupling. The model leaves out short-range forces, which can trap a carrier whatever its α.", "Here k is in the reciprocal vectors of the cell that is given.", "The remaining notes are on the crystal's structure and ground state.", "In an intermetallic compound, boride, carbide or silicide of a transition metal, the gap in r²SCAN can be too wide as well as too narrow."], "caution": "Some of these results are doubtful; see the notes after them.", "values": {"electron_frohlich_coupling": null, "electron_polaron_binding_meV": null, "electron_polaron_mass_m_e": null, "hole_frohlich_coupling": 0.211, "hole_polaron_binding_meV": 5.0, "hole_polaron_mass_m_e": 0.7, "mean_longitudinal_polar_phonon_meV": 24}, "structure": {"cell": {"a": 6.318, "c": 12.691}, "sites": [["Hf", "8c", 0, 0, 0.2449], ["Pd", "8d", 0.2566, 0.25, 0.125], ["In", "4a", 0, 0, 0], ["Sb", "4b", 0, 0, 0.5]], "relaxed_in": "r²SCAN", "starting_structure": "a calculated one from the Open Quantum Materials Database"}, "ground_state": {"method": "r²SCAN", "program": "dft", "energy_above_hull_meV_per_atom": 0, "magnetic_order": "none"}, "notes_on_the_results": {"notes": ["ε∞ is 18.52 and ε₀ is 22.6, and 1/ε∞ − 1/ε₀, as a mean over directions, is 0.00980. The longitudinal polar modes that screen most lie between 19 and 25 meV.", "Electrons, at Γ: the conductivity mass is 0.51, and α uses ⟨√m⟩² = 0.57. Summed over the polar modes, α is 0.18, and with a mean phonon of 24 meV the length √(ħ/2mω) is 16.8 Å. The polaron is bound by 4.2 meV, and its mass is 0.53. With the band's anisotropy, the coupling is taken to add to the polaron's mass as α = 0.20 would in a round band. By direction and band, the masses run from about 0.38 to 1.5 or more, so one mass stands for them only roughly. None of these numbers for the electrons counts as a value, since in r²SCAN another valley at a point near k = (0.11, 0, 1), or a flat stretch of the band, lies within 0.05 eV of their edge, and the model leaves that out.", "Holes, at Γ: the conductivity mass is 0.68, and α uses ⟨√m⟩² = 0.81, over 3 bands. Summed over the polar modes, α is 0.21, and with a mean phonon of 24 meV the length √(ħ/2mω) is 14.1 Å. The polaron is bound by 5.0 meV, and its mass is 0.70. By direction and band, the masses run from about 0.24 to 5.4 or more, so one mass stands for them only roughly.", "With so narrow a calculated gap, ε∞ and a light band's mass can be far off, and the polarons' values with them."]}, "run_times": {"this_property": ["r²SCAN DFPT Γ-point phonons, permittivity and Born charges with their ground state (12 atoms, 147 k-points, further k-points of its own for the field's response): 2.6 min on 16 vCPUs (AMD EPYC).", "r²SCAN single point with band energies, 3 runs (12 atoms, 5×5×5 k-mesh): from 21 s (bands at 10 k-points) to 50 s (bands at 49 k-points) on 4 vCPUs (AMD EPYC), summing to 1.7 min.", "Together these used 48 vCPU-minutes."]}}